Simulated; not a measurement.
{"formula": "Ca2MnNbO6", "space_group": "P2_1/m", "property": "refractive index and optical absorption", "method": {"name": "r²SCAN+U by independent particles, moved to HSE06's gap, without excitons, local fields, phonons or spin–orbit coupling", "program": "dft", "known_error": "We have no test on magnets, and in our tests on 54 other crystals with direct gaps over 1.2 eV, it missed the refractive index measured below the gap by 3% on average."}, "notes": ["The onsets share the error of HSE06's gap. In our tests on 44 magnetic insulators of 3d metals, HSE06 missed the measured gap, mostly an edge of absorption, by 0.7 eV on average, and was usually too wide.", "The remaining notes are on the crystal's structure and ground state.", "In our tests on oxides, the gap in r²SCAN with a U missed measured ones by 0.5 eV on average, and was about as often too wide as too narrow.", "r²SCAN+U can choose the wrong magnetic order, or give one to a crystal that really has none."], "caution": "Some of these results are doubtful; see the notes after them.", "values": {"refractive_index_at_long_wavelengths": 2.17, "electronic_permittivity": 4.7, "refractive_index_at_589_nm": 2.27, "refractive_index_at_589_nm_by_polarisation": {"at 26° from c": 2.18, "at 30° from a": 2.26, "along b": 2.36}, "birefringence_at_long_wavelengths": 0.107, "birefringence_at_589_nm": 0.178, "abbe_number": null, "onset_of_direct_absorption_at_1_per_μm_eV": 2.7, "onset_above_band_gap_eV": 0.34, "onset_of_direct_absorption_at_10_per_μm_eV": 3.65, "direct_absorption_at_589_nm_per_μm": 0, "efficiency_of_an_ideal_solar_cell_0.5_μm_thick_by_direct_absorption_percent": 7.6}, "structure": {"cell": {"a": 5.452, "b": 7.629, "c": 5.677, "beta": 93.92}, "sites": [["Ca", "2e", 0.0063, 0.25, 0.4319], ["Ca", "2e", 0.4829, 0.25, 0.9514], ["Mn", "2a", 0, 0, 0], ["Nb", "2d", 0.5, 0, 0.5], ["O", "2e", 0.5985, 0.25, 0.5295], ["O", "2e", 0.908, 0.25, 0.0244], ["O", "4f", 0.2188, 0.0477, 0.6853], ["O", "4f", 0.2959, 0.0479, 0.2015]], "relaxed_in": "r²SCAN+U (U = 1.7 eV on Mn)", "starting_structure": "a calculated one from the Open Quantum Materials Database"}, "ground_state": {"method": "r²SCAN+U", "program": "dft", "energy_above_hull_meV_per_atom": 14, "magnetic_order": "antiferromagnetic"}, "notes_on_the_results": {"notes": ["Every transition is moved up by 1.36 eV, which makes the least direct gap 2.39 eV, as in HSE06. The band gap in HSE06 is 2.36 eV, and without phonons nothing is absorbed between the two.", "The transition across r²SCAN+U's least direct gap is forbidden or nearly so: its Kane energy 2|p|²/m is under 0.01 eV. No transition at that point up to 3.0 eV higher has a mean Kane energy of 1 eV.", "Direct absorption that is under 1 per μm, but can still matter in a thick piece, begins at the least direct gap of 2.39 eV.", "Some polarisation reaches 1 per μm at 2.68 eV, and at 3.54 eV all of them do, a spread of 0.86 eV. The first polarisation lies at 22° from a and the last nearly perpendicular to the ab plane, 72° apart.", "Up to 9 eV, the mean ε₂, smoothed by 0.1 eV, has peaks of 0.60 at 3.0 eV, 2.7 at 3.8 eV and 6.9 at 6.4 eV.", "The mean index rises by 0.1067 from 656 to 486 nm, for an Abbe number of 11.9, which doesn't count, since the crystal absorbs at or near those wavelengths.", "Sunlight (AM1.5G) offers 8.1 mA/cm² above the band gap of 2.36 eV, of which a film 500 nm thick on a mirror, with no reflection at its front, absorbs 4.0. With only the radiative loss of a perfect absorber with that gap, a film's efficiency would be 7.6%. That is as uncertain as the absorption near the edge.", "The shift exceeds the gap that it corrects, so the strength of the absorption near the edge is uncertain. Where that absorption is strong, the index is uncertain too, even at long wavelengths. In a magnet one shift for all transitions is crude, and those within an ion's own shell, which colour many such crystals, are missing."]}, "run_times": {"this_property": ["HSE06 single point with band energies (40 atoms, 16 k-points, bands at 6 k-points, spin-polarised): 70 s on 16 vCPUs (AMD EPYC).", "r²SCAN+U single point with independent-particle optics (40 atoms, 84 k-points, 355 bands, k·p interpolation between the k-points, spin-polarised): 3.9 min on 16 vCPUs (AMD EPYC).", "r²SCAN+U single point with independent-particle optics (40 atoms, 84 k-points, 1 k-point for the optics, 130 empty bands, spin-polarised): 59 s on 16 vCPUs (AMD EPYC).", "Together these used 97 vCPU-minutes."]}}